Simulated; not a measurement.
{"formula": "LaTe3", "space_group": "Cmcm", "property": "relaxed structure and ground state", "method": {"name": "LDA", "program": "dft", "in_general": "The crystal is relaxed with density functional theory in a plane-wave PAW code, using LDA, the local density approximation, with spin. DFT starts from a learned potential's guess (PET-MAD or PET-OMat) where that lies near the starting structure, and from the starting structure too where the guess goes far. A few collinear magnetic orders are tried wherever a moment survives, and the relaxation keeps the starting symmetry unless such an order lowers it. All this is at 0 K, for perfectly ordered crystals, without zero-point energy, spin–orbit coupling, a Hubbard U or long-range dispersion forces.", "caveats": ["Its PAW files were made for PBE, and in tests two programs' LDA formation energies typically differed by 0.01 eV per atom, and by 0.02 in oxides."]}, "values": {"volume_Å3_per_atom": 30.48, "density_g_per_cm3": 7.11, "formation_energy_eV_per_atom": -1.097, "band_gap_eV": 0.0, "magnetic_order": "none"}, "structure": {"cell": {"a": 4.332, "b": 25.921, "c": 4.342}, "sites": [["La", "4c", 0, 0.169, 0.25], ["Te", "4c", 0, 0.296, 0.25], ["Te", "4c", 0, 0.5702, 0.25], ["Te", "4c", 0, 0.9299, 0.25]], "relaxed_in": "LDA", "starting_structure": "a calculated one from the Materials Project", "before_relaxation": {"space_group": "Cmcm", "cell": {"a": 4.428, "b": 27.172, "c": 4.431}, "sites": [["La", "4c", 0, 0.1705, 0.25], ["Te", "4c", 0, 0.295, 0.25], ["Te", "4c", 0, 0.5734, 0.25], ["Te", "4c", 0, 0.9265, 0.25]]}}, "notes_on_the_results": {"notes": ["Relaxed LaTe₃: space group Cmcm, 8 atoms in the primitive cell, 30.48 Å³ per atom, 7.11 g/cm³", "Neighbours: La has 9 Te at 3.20 to 3.36 Å. Te1 has 5 La (4 at 3.20 and 1 at 3.29 Å). Te2 has 4 Te at 3.07 Å and 2 La at 3.35 Å. Te3 has 4 Te at 3.07 Å and 2 La at 3.36 Å.", "The strongest bonds, judged by their lengths, form layers, and the shortest contact between those is Te–Te at 4.23 Å.", "Formation energy: −1.097 eV per atom, from double hcp La (space group P6_3/mmc) and trigonal Te (space group P3_121).", "Magnetism: no moments. No lower state came from starting with parallel spins.", "Band gap (LDA): none, so it is a metal. The density of states at the Fermi level, averaged over about 0.1 eV, is 0.24 per eV per atom."]}, "run_times": {"this_calculation": ["LDA single point, 4 runs (8 atoms): from 7 s (128 k-points, light settings) to 14 s (128 k-points, spin-polarised, light settings) on 4 vCPUs (AMD EPYC), summing to 40 s.", "LDA relaxation (8 atoms, 144 k-points, 7 steps): 31 s on 4 vCPUs (AMD EPYC).", "LDA relaxation (8 atoms, 384 k-points, 7 steps): 17 s on 16 vCPUs (AMD EPYC).", "LDA single point with band energies (8 atoms, 243 k-points, bands at 177 k-points): 8 s on 16 vCPUs (AMD EPYC).", "Together these used 11 vCPU-minutes."]}}